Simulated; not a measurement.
{"formula": "Ba3Cu17AgP6", "space_group": "C2/m", "property": "Bader charges", "method": {"name": "r²SCAN, with Bader's analysis of the density", "program": "our DFT code", "known_error": "In our tests on over 100 crystals, our DFT code's and VASP's mean charges of an element differed by 0.01 e in the median, and by about 0.3 e at most, in perchlorates, where our DFT code's match a calculation with all the electrons."}, "notes": ["Sites are numbered by element in the order of the structure's list, and are given only where an element's atoms differ by 0.05 e or more.", "A Bader charge is not an oxidation state: in a salt it's usually smaller, and in an alloy it also counts how the atoms share the space.", "Our own script averages the atoms' charges, and gives any maximum of the density on a bond between two like atoms of a non-metal or metalloid to those atoms.", "Electrons between the atoms, as in an electride, count as an atom's unless the density has a maximum there."], "values": {"mean_charges_e": {"Ba": 1.36, "Cu": 0.1, "Ag": -0.16, "P": -0.94}, "charges_of_unlike_sites_e": {"Cu1": 0.15, "Cu2": -0.07, "Cu3": 0.14, "Cu4": 0.12, "Cu5": 0.12, "Cu6": 0.12}, "mean_basin_volumes_Å3": {"Ba": 26.0, "Cu": 12.4, "Ag": 17.8, "P": 22.1}}, "structure": {"cell": {"a": 17.465, "b": 5.783, "c": 10.473, "beta": 123.75}, "sites": [["Ba", "2a", 0, 0, 0], ["Ba", "4i", 0.3373, 0, 0.0128], ["Cu", "2c", 0, 0, 0.5], ["Cu", "4i", 0.1749, 0, 0.4975], ["Cu", "4i", 0.33, 0, 0.4996], ["Cu", "8j", 0.0346, 0.2324, 0.3312], ["Cu", "8j", 0.1482, 0.2302, 0.6694], ["Cu", "8j", 0.1919, 0.2529, 0.3228], ["Ag", "2d", 0, 0.5, 0.5], ["P", "4i", 0.0938, 0, 0.7813], ["P", "4i", 0.237, 0, 0.2089], ["P", "4i", 0.4308, 0, 0.79]], "relaxed_in": "r²SCAN", "starting_structure": "a calculated one from the Materials Project"}, "ground_state": {"method": "r²SCAN", "program": "our DFT code", "energy_above_hull_meV_per_atom": 2, "magnetic_order": "none"}, "run_times": {"this_property": ["Our DFT code, r²SCAN single point with Bader charges (27 atoms, 225 k-points): 93 s on 16 vCPUs (Intel Xeon)."]}}